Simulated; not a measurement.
{"material": "amorphous Ga₀.₉Y₀.₁O₁.₂₉N₀.₁₄ on GaN", "family": "amorphous insulators on GaN and silicon carbide", "design": {"channel": "GaN", "host": "Ga", "guest": "Y", "share": 0.1, "nitrogen": 0.1}, "what": "one periodic stack of amorphous Ga₀.₉Y₀.₁O₁.₂₉N₀.₁₄ and GaN(0001), with two interfaces", "formula": "Ga167Y5H18N128O75", "method": "Quenched from the melt with the learned potential PET-MAD, and partly relaxed in r²SCAN with the channel's inner planes held. The barriers use this stack's line-up, HSE06 edges for the channel, and dielectric-dependent PBE0 edges for the vibrating glass. The channel is two mirrored halves, whose backs are capped with hydrogen and face each other across a gap.", "check_against_measurements": {"summary": "Barriers for holes were compared with 18 photoemission values from three groups, mostly of simple oxides on GaN. A change of insulator within one group's values was 0.63 eV off, against 1.03 eV for predicting no change, but among the metal oxides alone it was hardly better than predicting no change. Barriers for electrons failed the same check (1.6 eV off, no better than no change), and oxynitrides, the interface's own dipole and the other properties are unchecked.", "properties": {"barrier for holes": {"bar": "missed, with an error in a change of 0.63 eV, where 0.5 was allowed and predicting no change gives 1.03", "least_change_taken_as_resolved": "0.65 eV"}}, "failed": {"barrier for electrons": "an error in a change of 1.63 eV, against a bar of 0.50 and 1.60 for predicting no change"}}, "known_limit": "Against 12 measured cases on GaN and SiC, ten of this method's conduction edges were within about 0.8 eV, as often high as low. MgO's was about 3 eV too low, and that of an oxide of Al and Ti 1.5 eV too high. So a change in the barrier for electrons between insulators was no better than predicting none.", "caveats": ["By our own rule, a cell is partly crystallised if its cations' strongest Bragg peak is over half a perfect crystal's. Glassy ones have 0.15 to 0.4 of it, and some lie between.", "The hybrid's gaps of these glasses can miss those of real films by about 2 eV either way. Silica's is 9.9 eV against a measured 8.9 (Afanas'ev and Stesmans, 2000), and MgO's barriers on GaN are 2.3 eV for holes and 0.1 for electrons, against a measured 1.2 and 2.8 (Supardan and colleagues, 2019)."], "against_photoemission": "This very pair wasn't compared. In the check's Ga₂O₃ on GaN, the insulator's conduction edge over the channel's valence edge is 0.38 eV below one group's measured value, and the barrier for holes is within 0.1 eV of one group's measured value. Nitrogen moves the valence edge, and this design may miss by another amount.", "quench_ps": 13.8, "partly_crystallised": false, "strongest_bragg_peak_of_the_cations": 0.277, "barriers_ev": {"electrons": 0.63, "holes": 0.669}, "r2scan_gap_at_one_k_point_ev": 1.087, "largest_force_left_ev_angstrom": 0.051, "structure_from_learned_potential": {"lattice_angstrom": [[9.567, 5.524, 0.0], [-9.567, 5.524, 0.0], [0.0, 0.0, 46.999]], "sites_fractional": [["Ga", 0.0004, 0.5013, 0.5963], ["Ga", 0.1632, 0.8312, 0.6012], ["Ga", 0.9987, 0.998, 0.5962], ["Ga", 0.1665, 0.3352, 0.5958], ["Ga", 0.3311, 0.6673, 0.598], ["Ga", 0.3289, 0.1621, 0.5991], ["Ga", 0.4978, 0.5, 0.5956], ["Ga", 0.6672, 0.8376, 0.5968], ["Ga", 0.4984, 0.0024, 0.5963], ["Ga", 0.6651, 0.3286, 0.5965], ["Ga", 0.8267, 0.6611, 0.5989], ["Ga", 0.834, 0.1644, 0.5947], ["N", 0.1663, 0.6682, 0.5841], ["N", 0.3276, 0.9975, 0.5843], ["N", 0.1665, 0.1672, 0.5836], ["N", 0.3325, 0.5026, 0.5832], ["N", 0.4967, 0.8327, 0.5835], ["N", 0.4956, 0.3293, 0.5842], ["N", 0.6652, 0.6681, 0.5837], ["N", 0.8343, 0.9987, 0.5822], ["N", 0.6664, 0.1645, 0.5822], ["N", 0.8319, 0.4994, 0.5835], ["N", 0.9956, 0.8276, 0.5848], ["N", 0.0008, 0.335, 0.5827], ["Ga", 0.1672, 0.6678, 0.5424], ["Ga", 0.3317, 0.9992, 0.5425], ["Ga", 0.1672, 0.1667, 0.5419], ["Ga", 0.3333, 0.501, 0.5416], ["Ga", 0.4995, 0.833, 0.542], ["Ga", 0.4988, 0.3319, 0.5421], ["Ga", 0.6674, 0.6674, 0.542], ["Ga", 0.8336, 0.9996, 0.5412], ["Ga", 0.6663, 0.1663, 0.5412], ["Ga", 0.8332, 0.5005, 0.5419], ["Ga", 0.9999, 0.8319, 0.5428], ["Ga", 0.0003, 0.334, 0.5413], ["N", 0.0, 0.5, 0.5281], ["N", 0.1667, 0.8333, 0.5281], ["N", 0.0, 0.0, 0.5281], ["N", 0.1667, 0.3333, 0.5281], ["N", 0.3333, 0.6667, 0.5281], ["N", 0.3333, 0.1667, 0.5281], ["N", 0.5, 0.5, 0.5281], ["N", 0.6667, 0.8333, 0.5281], ["N", 0.5, 0.0, 0.5281], ["N", 0.6667, 0.3333, 0.5281], ["N", 0.8333, 0.6667, 0.5281], ["N", 0.8333, 0.1667, 0.5281], ["Ga", 0.0, 0.5, 0.4865], ["Ga", 0.1667, 0.8333, 0.4865], ["Ga", 0.0, 0.0, 0.4865], ["Ga", 0.1667, 0.3333, 0.4865], ["Ga", 0.3333, 0.6667, 0.4865], ["Ga", 0.3333, 0.1667, 0.4865], ["Ga", 0.5, 0.5, 0.4865], ["Ga", 0.6667, 0.8333, 0.4865], ["Ga", 0.5, 0.0, 0.4865], ["Ga", 0.6667, 0.3333, 0.4865], ["Ga", 0.8333, 0.6667, 0.4865], ["Ga", 0.8333, 0.1667, 0.4865], ["N", 0.1667, 0.6667, 0.4728], ["N", 0.3333, 1.0, 0.4728], ["N", 0.1667, 0.1667, 0.4728], ["N", 0.3333, 0.5, 0.4728], ["N", 0.5, 0.8333, 0.4728], ["N", 0.5, 0.3333, 0.4728], ["N", 0.6667, 0.6667, 0.4728], ["N", 0.8333, 1.0, 0.4728], ["N", 0.6667, 0.1667, 0.4728], ["N", 0.8333, 0.5, 0.4728], ["N", 0.0, 0.8333, 0.4728], ["N", 1.0, 0.3333, 0.4728], ["Ga", 0.1667, 0.6667, 0.4312], ["Ga", 0.3333, 1.0, 0.4312], ["Ga", 0.1667, 0.1667, 0.4312], ["Ga", 0.3333, 0.5, 0.4312], ["Ga", 0.5, 0.8333, 0.4312], ["Ga", 0.5, 0.3333, 0.4312], ["Ga", 0.6667, 0.6667, 0.4312], ["Ga", 0.8333, 1.0, 0.4312], ["Ga", 0.6667, 0.1667, 0.4312], ["Ga", 0.8333, 0.5, 0.4312], ["Ga", 0.0, 0.8333, 0.4312], ["Ga", 1.0, 0.3333, 0.4312], ["N", 0.0, 0.5, 0.4176], ["N", 0.1667, 0.8333, 0.4176], ["N", 0.0, 0.0, 0.4176], ["N", 0.1667, 0.3333, 0.4176], ["N", 0.3333, 0.6667, 0.4176], ["N", 0.3333, 0.1667, 0.4176], ["N", 0.5, 0.5, 0.4176], ["N", 0.6667, 0.8333, 0.4176], ["N", 0.5, 0.0, 0.4176], ["N", 0.6667, 0.3333, 0.4176], ["N", 0.8333, 0.6667, 0.4176], ["N", 0.8333, 0.1667, 0.4176], ["Ga", 0.0, 0.5, 0.3759], ["Ga", 0.1667, 0.8333, 0.3759], ["Ga", 0.0, 0.0, 0.3759], ["Ga", 0.1667, 0.3333, 0.3759], ["Ga", 0.3333, 0.6667, 0.3759], ["Ga", 0.3333, 0.1667, 0.3759], ["Ga", 0.5, 0.5, 0.3759], ["Ga", 0.6667, 0.8333, 0.3759], ["Ga", 0.5, 0.0, 0.3759], ["Ga", 0.6667, 0.3333, 0.3759], ["Ga", 0.8333, 0.6667, 0.3759], ["Ga", 0.8333, 0.1667, 0.3759], ["N", 0.1667, 0.6667, 0.3623], ["N", 0.3333, 1.0, 0.3623], ["N", 0.1667, 0.1667, 0.3623], ["N", 0.3333, 0.5, 0.3623], ["N", 0.5, 0.8333, 0.3623], ["N", 0.5, 0.3333, 0.3623], ["N", 0.6667, 0.6667, 0.3623], ["N", 0.8333, 1.0, 0.3623], ["N", 0.6667, 0.1667, 0.3623], ["N", 0.8333, 0.5, 0.3623], ["N", 0.0, 0.8333, 0.3623], ["N", 1.0, 0.3333, 0.3623], ["H", 0.3333, 1.0, 0.3406], ["H", 0.1667, 0.1667, 0.3406], ["H", 0.3333, 0.5, 0.3406], ["H", 0.5, 0.8333, 0.3406], ["H", 0.6667, 0.6667, 0.3406], ["H", 0.6667, 0.1667, 0.3406], ["H", 0.8333, 0.5, 0.3406], ["H", 0.0, 0.8333, 0.3406], ["H", 1.0, 0.3333, 0.3406], ["Ga", 0.003, 0.5017, 0.0025], ["Ga", 0.1715, 0.8348, 0.9993], ["Ga", 0.0087, 0.004, 0.0004], ["Ga", 0.1693, 0.336, 0.0012], ["Ga", 0.3437, 0.6734, 0.0019], ["Ga", 0.338, 0.1671, 0.0017], ["Ga", 0.5011, 0.5007, 0.001], ["Ga", 0.6784, 0.8341, 0.0005], ["Ga", 0.5092, 0.0022, 0.0003], ["Ga", 0.6699, 0.332, 0.9992], ["Ga", 0.8385, 0.6671, 0.9994], ["Ga", 0.8396, 0.1702, 0.9993], ["N", 0.1731, 0.6708, 0.0134], ["N", 0.3383, 0.9991, 0.0131], ["N", 0.1724, 0.1699, 0.0137], ["N", 0.3363, 0.5024, 0.0144], ["N", 0.511, 0.8375, 0.0146], ["N", 0.5042, 0.3341, 0.0136], ["N", 0.6713, 0.6633, 0.0138], ["N", 0.8431, 0.0055, 0.0135], ["N", 0.6728, 0.1695, 0.0137], ["N", 0.8335, 0.5, 0.0135], ["N", 0.0051, 0.8345, 0.0135], ["N", 0.0034, 0.3355, 0.0146], ["Ga", 0.1678, 0.6675, 0.0554], ["Ga", 0.3339, 0.9991, 0.0551], ["Ga", 0.167, 0.1669, 0.0555], ["Ga", 0.3337, 0.5001, 0.0557], ["Ga", 0.502, 0.8344, 0.0556], ["Ga", 0.5012, 0.3336, 0.0553], ["Ga", 0.6672, 0.6663, 0.0553], ["Ga", 0.8346, 0.0012, 0.055], ["Ga", 0.6679, 0.1674, 0.0551], ["Ga", 0.8324, 0.5001, 0.0552], ["Ga", 0.0004, 0.8332, 0.0551], ["Ga", 0.9999, 0.3328, 0.0557], ["N", 0.0, 0.5, 0.0689], ["N", 0.1667, 0.8333, 0.0689], ["N", 0.0, 0.0, 0.0689], ["N", 0.1667, 0.3333, 0.0689], ["N", 0.3333, 0.6667, 0.0689], ["N", 0.3333, 0.1667, 0.0689], ["N", 0.5, 0.5, 0.0689], ["N", 0.6667, 0.8333, 0.0689], ["N", 0.5, 0.0, 0.0689], ["N", 0.6667, 0.3333, 0.0689], ["N", 0.8333, 0.6667, 0.0689], ["N", 0.8333, 0.1667, 0.0689], ["Ga", 0.0, 0.5, 0.1105], ["Ga", 0.1667, 0.8333, 0.1105], ["Ga", 0.0, 0.0, 0.1105], ["Ga", 0.1667, 0.3333, 0.1105], ["Ga", 0.3333, 0.6667, 0.1105], ["Ga", 0.3333, 0.1667, 0.1105], ["Ga", 0.5, 0.5, 0.1105], ["Ga", 0.6667, 0.8333, 0.1105], ["Ga", 0.5, 0.0, 0.1105], ["Ga", 0.6667, 0.3333, 0.1105], ["Ga", 0.8333, 0.6667, 0.1105], ["Ga", 0.8333, 0.1667, 0.1105], ["N", 0.1667, 0.6667, 0.1241], ["N", 0.3333, 1.0, 0.1241], ["N", 0.1667, 0.1667, 0.1241], ["N", 0.3333, 0.5, 0.1241], ["N", 0.5, 0.8333, 0.1241], ["N", 0.5, 0.3333, 0.1241], ["N", 0.6667, 0.6667, 0.1241], ["N", 0.8333, 1.0, 0.1241], ["N", 0.6667, 0.1667, 0.1241], ["N", 0.8333, 0.5, 0.1241], ["N", 0.0, 0.8333, 0.1241], ["N", 1.0, 0.3333, 0.1241], ["Ga", 0.1667, 0.6667, 0.1658], ["Ga", 0.3333, 1.0, 0.1658], ["Ga", 0.1667, 0.1667, 0.1658], ["Ga", 0.3333, 0.5, 0.1658], ["Ga", 0.5, 0.8333, 0.1658], ["Ga", 0.5, 0.3333, 0.1658], ["Ga", 0.6667, 0.6667, 0.1658], ["Ga", 0.8333, 1.0, 0.1658], ["Ga", 0.6667, 0.1667, 0.1658], ["Ga", 0.8333, 0.5, 0.1658], ["Ga", 0.0, 0.8333, 0.1658], ["Ga", 1.0, 0.3333, 0.1658], ["N", 0.0, 0.5, 0.1794], ["N", 0.1667, 0.8333, 0.1794], ["N", 0.0, 0.0, 0.1794], ["N", 0.1667, 0.3333, 0.1794], ["N", 0.3333, 0.6667, 0.1794], ["N", 0.3333, 0.1667, 0.1794], ["N", 0.5, 0.5, 0.1794], ["N", 0.6667, 0.8333, 0.1794], ["N", 0.5, 0.0, 0.1794], ["N", 0.6667, 0.3333, 0.1794], ["N", 0.8333, 0.6667, 0.1794], ["N", 0.8333, 0.1667, 0.1794], ["Ga", 0.0, 0.5, 0.221], ["Ga", 0.1667, 0.8333, 0.221], ["Ga", 0.0, 0.0, 0.221], ["Ga", 0.1667, 0.3333, 0.221], ["Ga", 0.3333, 0.6667, 0.221], ["Ga", 0.3333, 0.1667, 0.221], ["Ga", 0.5, 0.5, 0.221], ["Ga", 0.6667, 0.8333, 0.221], ["Ga", 0.5, 0.0, 0.221], ["Ga", 0.6667, 0.3333, 0.221], ["Ga", 0.8333, 0.6667, 0.221], ["Ga", 0.8333, 0.1667, 0.221], ["N", 0.1667, 0.6667, 0.2347], ["N", 0.3333, 1.0, 0.2347], ["N", 0.1667, 0.1667, 0.2347], ["N", 0.3333, 0.5, 0.2347], ["N", 0.5, 0.8333, 0.2347], ["N", 0.5, 0.3333, 0.2347], ["N", 0.6667, 0.6667, 0.2347], ["N", 0.8333, 1.0, 0.2347], ["N", 0.6667, 0.1667, 0.2347], ["N", 0.8333, 0.5, 0.2347], ["N", 0.0, 0.8333, 0.2347], ["N", 1.0, 0.3333, 0.2347], ["H", 0.3333, 1.0, 0.2564], ["H", 0.1667, 0.1667, 0.2564], ["H", 0.3333, 0.5, 0.2564], ["H", 0.5, 0.8333, 0.2564], ["H", 0.6667, 0.6667, 0.2564], ["H", 0.6667, 0.1667, 0.2564], ["H", 0.8333, 0.5, 0.2564], ["H", 0.0, 0.8333, 0.2564], ["H", 1.0, 0.3333, 0.2564], ["O", 0.3333, 0.161, 0.7228], ["O", 0.1632, 0.2104, 0.6891], ["O", 0.994, 0.6325, 0.9051], ["O", 0.9353, 0.987, 0.7944], ["O", 0.0332, 0.6865, 0.7441], ["N", 0.1482, 0.8139, 0.6417], ["Ga", 0.1217, 0.1177, 0.8006], ["O", 0.4806, 0.9093, 0.7905], ["O", 0.0371, 0.8828, 0.8589], ["O", 0.1656, 0.8359, 0.9579], ["O", 0.3832, 0.6859, 0.9629], ["Ga", 0.6816, 0.8034, 0.8979], ["O", 0.1928, 0.3422, 0.6357], ["O", 0.4409, 0.2205, 0.8491], ["O", 0.3345, 0.7635, 0.8746], ["O", 0.4578, 0.6195, 0.7636], ["O", 0.6019, 0.8093, 0.8648], ["O", 0.159, 0.7324, 0.8225], ["Y", 0.1324, 0.9501, 0.7382], ["Ga", 0.7993, 0.3083, 0.7816], ["O", 0.461, 0.424, 0.7368], ["Ga", 0.149, 0.1681, 0.6507], ["O", 0.0122, 0.1522, 0.8775], ["O", 0.0085, 0.496, 0.6367], ["N", 0.7508, 0.6485, 0.7637], ["O", 0.5799, 0.0217, 0.8403], ["O", 0.8405, 0.4756, 0.8613], ["O", 0.1304, 0.618, 0.6938], ["O", 0.9925, 0.5095, 0.9635], ["Ga", 0.4063, 0.1652, 0.886], ["Ga", 0.85, 0.3402, 0.6499], ["O", 0.5423, 0.3485, 0.6815], ["Ga", 0.3742, 0.2554, 0.7601], ["O", 0.4679, 0.1583, 0.7657], ["Ga", 0.7611, 0.0434, 0.6616], ["Ga", 0.1171, 0.8737, 0.825], ["O", 0.1706, 0.52, 0.9256], ["Ga", 0.0508, 0.0175, 0.8843], ["O", 0.2411, 0.0495, 0.814], ["O", 0.6795, 0.812, 0.8089], ["Ga", 0.1919, 0.009, 0.9433], ["Ga", 0.7786, 0.2303, 0.7197], ["O", 0.5283, 0.5236, 0.8476], ["O", 0.5895, 0.9317, 0.6814], ["Ga", 0.9684, 0.4653, 0.8846], ["O", 0.8557, 0.2048, 0.9607], ["Ga", 0.5579, 0.5313, 0.7705], ["N", 0.6958, 0.8289, 0.961], ["Ga", 0.4888, 0.4836, 0.8879], ["O", 0.4941, 0.4982, 0.6355], ["Ga", 0.5457, 0.8441, 0.9486], ["O", 0.3385, 0.1592, 0.9615], ["Ga", 0.5515, 0.6899, 0.834], ["O", 0.6967, 0.8924, 0.7498], ["Y", 0.9233, 0.8201, 0.6677], ["O", 0.7915, 0.6384, 0.6387], ["Ga", 0.2142, 0.7089, 0.7268], ["O", 0.0284, 0.9952, 0.96], ["O", 0.5349, 0.9971, 0.9616], ["O", 0.4194, 0.5819, 0.9102], ["Y", 0.4763, 0.1106, 0.8102], ["O", 0.6126, 0.9189, 0.9118], ["Ga", 0.3797, 0.3154, 0.7001], ["O", 0.6158, 0.7238, 0.7075], ["Ga", 0.5817, 0.8863, 0.7194], ["O", 0.3961, 0.7347, 0.7221], ["Ga", 0.8456, 0.5735, 0.7368], ["Ga", 0.156, 0.6575, 0.6564], ["O", 0.5013, 0.0729, 0.8965], ["O", 0.3115, 0.3473, 0.8739], ["O", 0.3608, 0.4732, 0.6906], ["Ga", 0.1394, 0.312, 0.8601], ["Ga", 0.0132, 0.6614, 0.9432], ["O", 0.4218, 0.0531, 0.6852], ["Ga", 0.3875, 0.3443, 0.8333], ["O", 0.6744, 0.3185, 0.8079], ["O", 0.6388, 0.3106, 0.9596], ["O", 0.8877, 0.3267, 0.9115], ["O", 0.8554, 0.1827, 0.6335], ["Ga", 0.444, 0.5939, 0.722], ["O", 0.9209, 0.1917, 0.7316], ["Ga", 0.3434, 0.5047, 0.6527], ["Ga", 0.3943, 0.7258, 0.7807], ["Ga", 0.2404, 0.6505, 0.841], ["O", 0.3769, 0.6479, 0.8195], ["O", 0.1629, 0.3557, 0.9622], ["O", 0.8379, 0.6809, 0.7071], ["Ga", 0.7651, 0.7769, 0.7314], ["O", 0.2157, 0.6463, 0.7671], ["Y", 0.6784, 0.1644, 0.93], ["Ga", 0.4924, 0.8416, 0.6497], ["O", 0.0082, 0.0065, 0.6353], ["Ga", 0.2588, 0.9757, 0.6638], ["O", 0.1913, 0.2729, 0.8245], ["O", 0.8835, 0.8787, 0.9061], ["Ga", 0.5172, 0.9291, 0.8743], ["N", 0.7572, 0.2212, 0.6807], ["O", 0.8121, 0.6578, 0.8275], ["O", 0.4593, 0.4638, 0.9618], ["Ga", 0.4901, 0.3271, 0.9467], ["O", 0.2998, 0.1405, 0.6399], ["N", 0.3322, 0.665, 0.6408], ["Ga", 0.4435, 0.0693, 0.7281], ["O", 0.6107, 0.0701, 0.7306], ["O", 0.6665, 0.8731, 0.6352], ["O", 0.0262, 0.8091, 0.7903], ["Ga", 0.3228, 0.5107, 0.9457], ["Ga", 0.8027, 0.4855, 0.823], ["O", 0.2161, 0.0555, 0.905], ["O", 0.8703, 0.9912, 0.6816], ["Ga", 0.071, 0.6626, 0.7828], ["Ga", 0.5728, 0.1831, 0.6647], ["O", 0.799, 0.3802, 0.7435], ["Ga", 0.857, 0.8473, 0.9461], ["O", 0.9406, 0.9611, 0.7349], ["N", 0.1333, 0.4848, 0.8649], ["O", 0.2937, 0.8969, 0.7369], ["Ga", 0.837, 0.7812, 0.7956], ["O", 0.4504, 0.3778, 0.7944], ["O", 0.671, 0.6305, 0.8982], ["O", 0.934, 0.4907, 0.797], ["O", 0.4964, 0.3324, 0.9079], ["O", 0.8703, 0.6904, 0.9592], ["Ga", 0.6348, 0.4688, 0.6512], ["Ga", 0.2725, 0.5942, 0.8936], ["Ga", 0.9945, 0.1093, 0.7078], ["Y", 0.8618, 0.6776, 0.8746], ["N", 0.7997, 0.1435, 0.7894], ["O", 0.1181, 0.938, 0.6908], ["O", 0.1827, 0.1576, 0.7643], ["Ga", 0.8574, 0.054, 0.7626], ["Ga", 0.658, 0.9786, 0.807], ["O", 0.4987, 0.0058, 0.6356], ["Ga", 0.0086, 0.3663, 0.9434], ["N", 0.677, 0.3313, 0.6365]]}, "structure_after_r2scan": {"lattice_angstrom": [[9.567, 5.524, 0.0], [-9.567, 5.524, 0.0], [0.0, 0.0, 46.999]], "sites_fractional": [["Ga", 0.999, 0.5001, 0.5963], ["Ga", 0.163, 0.8306, 0.6008], ["Ga", 0.9974, 0.9967, 0.5962], ["Ga", 0.1656, 0.334, 0.5957], ["Ga", 0.3298, 0.6661, 0.5978], ["Ga", 0.327, 0.1611, 0.5992], ["Ga", 0.4972, 0.4997, 0.5956], ["Ga", 0.6661, 0.837, 0.5968], ["Ga", 0.4983, 0.0021, 0.5962], ["Ga", 0.664, 0.3281, 0.5965], ["Ga", 0.8262, 0.6606, 0.5988], ["Ga", 0.8332, 0.1637, 0.5947], ["N", 0.165, 0.6668, 0.5839], ["N", 0.3276, 0.9977, 0.5842], ["N", 0.1652, 0.1661, 0.5835], ["N", 0.3316, 0.5015, 0.5831], ["N", 0.4956, 0.832, 0.5833], ["N", 0.4944, 0.3289, 0.5841], ["N", 0.6646, 0.6677, 0.5837], ["N", 0.8333, 0.9982, 0.5822], ["N", 0.666, 0.1645, 0.5821], ["N", 0.8311, 0.4986, 0.5834], ["N", 0.9951, 0.827, 0.5847], ["N", 0.0002, 0.3343, 0.5827], ["Ga", 0.1669, 0.6676, 0.5424], ["Ga", 0.3318, 0.9994, 0.5426], ["Ga", 0.167, 0.1665, 0.542], ["Ga", 0.3332, 0.5009, 0.5416], ["Ga", 0.4992, 0.833, 0.542], ["Ga", 0.4986, 0.3318, 0.5423], ["Ga", 0.6673, 0.6674, 0.5421], ["Ga", 0.8335, 0.9995, 0.5413], ["Ga", 0.6663, 0.1663, 0.5413], ["Ga", 0.8332, 0.5004, 0.542], ["Ga", 0.9995, 0.8317, 0.5428], ["Ga", 0.0003, 0.3339, 0.5414], ["N", 0.0, 0.5, 0.5281], ["N", 0.1667, 0.8333, 0.5281], ["N", 0.0, 0.0, 0.5281], ["N", 0.1667, 0.3333, 0.5281], ["N", 0.3333, 0.6667, 0.5281], ["N", 0.3333, 0.1667, 0.5281], ["N", 0.5, 0.5, 0.5281], ["N", 0.6667, 0.8333, 0.5281], ["N", 0.5, 0.0, 0.5281], ["N", 0.6667, 0.3333, 0.5281], ["N", 0.8333, 0.6667, 0.5281], ["N", 0.8333, 0.1667, 0.5281], ["Ga", 0.0, 0.5, 0.4865], ["Ga", 0.1667, 0.8333, 0.4865], ["Ga", 0.0, 0.0, 0.4865], ["Ga", 0.1667, 0.3333, 0.4865], ["Ga", 0.3333, 0.6667, 0.4865], ["Ga", 0.3333, 0.1667, 0.4865], ["Ga", 0.5, 0.5, 0.4865], ["Ga", 0.6667, 0.8333, 0.4865], ["Ga", 0.5, 0.0, 0.4865], ["Ga", 0.6667, 0.3333, 0.4865], ["Ga", 0.8333, 0.6667, 0.4865], ["Ga", 0.8333, 0.1667, 0.4865], ["N", 0.1667, 0.6667, 0.4728], ["N", 0.3333, 1.0, 0.4728], ["N", 0.1667, 0.1667, 0.4728], ["N", 0.3333, 0.5, 0.4728], ["N", 0.5, 0.8333, 0.4728], ["N", 0.5, 0.3333, 0.4728], ["N", 0.6667, 0.6667, 0.4728], ["N", 0.8333, 1.0, 0.4728], ["N", 0.6667, 0.1667, 0.4728], ["N", 0.8333, 0.5, 0.4728], ["N", 0.0, 0.8333, 0.4728], ["N", 1.0, 0.3333, 0.4728], ["Ga", 0.1667, 0.6667, 0.4312], ["Ga", 0.3333, 1.0, 0.4312], ["Ga", 0.1667, 0.1667, 0.4312], ["Ga", 0.3333, 0.5, 0.4312], ["Ga", 0.5, 0.8333, 0.4312], ["Ga", 0.5, 0.3333, 0.4312], ["Ga", 0.6667, 0.6667, 0.4312], ["Ga", 0.8333, 1.0, 0.4312], ["Ga", 0.6667, 0.1667, 0.4312], ["Ga", 0.8333, 0.5, 0.4312], ["Ga", 0.0, 0.8333, 0.4312], ["Ga", 1.0, 0.3333, 0.4312], ["N", 0.0, 0.5, 0.4176], ["N", 0.1667, 0.8333, 0.4176], ["N", 0.0, 0.0, 0.4176], ["N", 0.1667, 0.3333, 0.4176], ["N", 0.3333, 0.6667, 0.4176], ["N", 0.3333, 0.1667, 0.4176], ["N", 0.5, 0.5, 0.4176], ["N", 0.6667, 0.8333, 0.4176], ["N", 0.5, 0.0, 0.4176], ["N", 0.6667, 0.3333, 0.4176], ["N", 0.8333, 0.6667, 0.4176], ["N", 0.8333, 0.1667, 0.4176], ["Ga", 0.0, 0.5, 0.3759], ["Ga", 0.1667, 0.8333, 0.3759], ["Ga", 0.0, 0.0, 0.3759], ["Ga", 0.1667, 0.3333, 0.3759], ["Ga", 0.3333, 0.6667, 0.3759], ["Ga", 0.3333, 0.1667, 0.3759], ["Ga", 0.5, 0.5, 0.3759], ["Ga", 0.6667, 0.8333, 0.3759], ["Ga", 0.5, 0.0, 0.3759], ["Ga", 0.6667, 0.3333, 0.3759], ["Ga", 0.8333, 0.6667, 0.3759], ["Ga", 0.8333, 0.1667, 0.3759], ["N", 0.1667, 0.6667, 0.3623], ["N", 0.3333, 1.0, 0.3623], ["N", 0.1667, 0.1667, 0.3623], ["N", 0.3333, 0.5, 0.3623], ["N", 0.5, 0.8333, 0.3623], ["N", 0.5, 0.3333, 0.3623], ["N", 0.6667, 0.6667, 0.3623], ["N", 0.8333, 1.0, 0.3623], ["N", 0.6667, 0.1667, 0.3623], ["N", 0.8333, 0.5, 0.3623], ["N", 0.0, 0.8333, 0.3623], ["N", 1.0, 0.3333, 0.3623], ["H", 0.3333, 1.0, 0.3406], ["H", 0.1667, 0.1667, 0.3406], ["H", 0.3333, 0.5, 0.3406], ["H", 0.5, 0.8333, 0.3406], ["H", 0.6667, 0.6667, 0.3406], ["H", 0.6667, 0.1667, 0.3406], ["H", 0.8333, 0.5, 0.3406], ["H", 0.0, 0.8333, 0.3406], ["H", 1.0, 0.3333, 0.3406], ["Ga", 0.9998, 0.501, 0.0022], ["Ga", 0.1686, 0.834, 0.9988], ["Ga", 0.0057, 0.0032, 0.9999], ["Ga", 0.1663, 0.3355, 0.0008], ["Ga", 0.3409, 0.6729, 0.0017], ["Ga", 0.3352, 0.1664, 0.0012], ["Ga", 0.4982, 0.5003, 0.0004], ["Ga", 0.6752, 0.8335, 1.0], ["Ga", 0.5065, 0.0022, 0.0001], ["Ga", 0.6671, 0.3319, 0.9988], ["Ga", 0.836, 0.6668, 0.9991], ["Ga", 0.8367, 0.1698, 0.9989], ["N", 0.1705, 0.6702, 0.0132], ["N", 0.3355, 0.9986, 0.0129], ["N", 0.1698, 0.1694, 0.0135], ["N", 0.3339, 0.502, 0.0143], ["N", 0.5084, 0.8372, 0.0144], ["N", 0.5013, 0.3337, 0.0133], ["N", 0.6687, 0.6628, 0.0135], ["N", 0.8405, 0.0048, 0.0133], ["N", 0.6703, 0.1696, 0.0136], ["N", 0.8308, 0.4997, 0.0135], ["N", 0.003, 0.8343, 0.0134], ["N", 0.0009, 0.3352, 0.0145], ["Ga", 0.1674, 0.6677, 0.0552], ["Ga", 0.3336, 0.9992, 0.055], ["Ga", 0.1666, 0.1669, 0.0553], ["Ga", 0.3334, 0.5001, 0.0556], ["Ga", 0.5018, 0.8344, 0.0555], ["Ga", 0.5008, 0.3337, 0.0551], ["Ga", 0.6671, 0.6661, 0.0551], ["Ga", 0.8344, 0.0012, 0.0549], ["Ga", 0.6676, 0.1674, 0.0549], ["Ga", 0.8319, 0.4999, 0.0551], ["Ga", 0.0003, 0.8333, 0.055], ["Ga", 0.9996, 0.3329, 0.0555], ["N", 0.0, 0.5, 0.0689], ["N", 0.1667, 0.8333, 0.0689], ["N", 0.0, 0.0, 0.0689], ["N", 0.1667, 0.3333, 0.0689], ["N", 0.3333, 0.6667, 0.0689], ["N", 0.3333, 0.1667, 0.0689], ["N", 0.5, 0.5, 0.0689], ["N", 0.6667, 0.8333, 0.0689], ["N", 0.5, 0.0, 0.0689], ["N", 0.6667, 0.3333, 0.0689], ["N", 0.8333, 0.6667, 0.0689], ["N", 0.8333, 0.1667, 0.0689], ["Ga", 0.0, 0.5, 0.1105], ["Ga", 0.1667, 0.8333, 0.1105], ["Ga", 0.0, 0.0, 0.1105], ["Ga", 0.1667, 0.3333, 0.1105], ["Ga", 0.3333, 0.6667, 0.1105], ["Ga", 0.3333, 0.1667, 0.1105], ["Ga", 0.5, 0.5, 0.1105], ["Ga", 0.6667, 0.8333, 0.1105], ["Ga", 0.5, 0.0, 0.1105], ["Ga", 0.6667, 0.3333, 0.1105], ["Ga", 0.8333, 0.6667, 0.1105], ["Ga", 0.8333, 0.1667, 0.1105], ["N", 0.1667, 0.6667, 0.1241], ["N", 0.3333, 1.0, 0.1241], ["N", 0.1667, 0.1667, 0.1241], ["N", 0.3333, 0.5, 0.1241], ["N", 0.5, 0.8333, 0.1241], ["N", 0.5, 0.3333, 0.1241], ["N", 0.6667, 0.6667, 0.1241], ["N", 0.8333, 1.0, 0.1241], ["N", 0.6667, 0.1667, 0.1241], ["N", 0.8333, 0.5, 0.1241], ["N", 0.0, 0.8333, 0.1241], ["N", 1.0, 0.3333, 0.1241], ["Ga", 0.1667, 0.6667, 0.1658], ["Ga", 0.3333, 1.0, 0.1658], ["Ga", 0.1667, 0.1667, 0.1658], ["Ga", 0.3333, 0.5, 0.1658], ["Ga", 0.5, 0.8333, 0.1658], ["Ga", 0.5, 0.3333, 0.1658], ["Ga", 0.6667, 0.6667, 0.1658], ["Ga", 0.8333, 1.0, 0.1658], ["Ga", 0.6667, 0.1667, 0.1658], ["Ga", 0.8333, 0.5, 0.1658], ["Ga", 0.0, 0.8333, 0.1658], ["Ga", 1.0, 0.3333, 0.1658], ["N", 0.0, 0.5, 0.1794], ["N", 0.1667, 0.8333, 0.1794], ["N", 0.0, 0.0, 0.1794], ["N", 0.1667, 0.3333, 0.1794], ["N", 0.3333, 0.6667, 0.1794], ["N", 0.3333, 0.1667, 0.1794], ["N", 0.5, 0.5, 0.1794], ["N", 0.6667, 0.8333, 0.1794], ["N", 0.5, 0.0, 0.1794], ["N", 0.6667, 0.3333, 0.1794], ["N", 0.8333, 0.6667, 0.1794], ["N", 0.8333, 0.1667, 0.1794], ["Ga", 0.0, 0.5, 0.221], ["Ga", 0.1667, 0.8333, 0.221], ["Ga", 0.0, 0.0, 0.221], ["Ga", 0.1667, 0.3333, 0.221], ["Ga", 0.3333, 0.6667, 0.221], ["Ga", 0.3333, 0.1667, 0.221], ["Ga", 0.5, 0.5, 0.221], ["Ga", 0.6667, 0.8333, 0.221], ["Ga", 0.5, 0.0, 0.221], ["Ga", 0.6667, 0.3333, 0.221], ["Ga", 0.8333, 0.6667, 0.221], ["Ga", 0.8333, 0.1667, 0.221], ["N", 0.1667, 0.6667, 0.2347], ["N", 0.3333, 1.0, 0.2347], ["N", 0.1667, 0.1667, 0.2347], ["N", 0.3333, 0.5, 0.2347], ["N", 0.5, 0.8333, 0.2347], ["N", 0.5, 0.3333, 0.2347], ["N", 0.6667, 0.6667, 0.2347], ["N", 0.8333, 1.0, 0.2347], ["N", 0.6667, 0.1667, 0.2347], ["N", 0.8333, 0.5, 0.2347], ["N", 0.0, 0.8333, 0.2347], ["N", 1.0, 0.3333, 0.2347], ["H", 0.3333, 1.0, 0.2564], ["H", 0.1667, 0.1667, 0.2564], ["H", 0.3333, 0.5, 0.2564], ["H", 0.5, 0.8333, 0.2564], ["H", 0.6667, 0.6667, 0.2564], ["H", 0.6667, 0.1667, 0.2564], ["H", 0.8333, 0.5, 0.2564], ["H", 0.0, 0.8333, 0.2564], ["H", 1.0, 0.3333, 0.2564], ["O", 0.3229, 0.1556, 0.7225], ["O", 0.154, 0.2066, 0.6891], ["O", 0.9837, 0.6287, 0.9048], ["O", 0.9232, 0.9813, 0.7939], ["O", 0.0214, 0.679, 0.7437], ["N", 0.1487, 0.8117, 0.641], ["Ga", 0.1093, 0.1125, 0.8004], ["O", 0.4692, 0.9036, 0.7905], ["O", 0.023, 0.8784, 0.8584], ["O", 0.1594, 0.834, 0.9575], ["O", 0.3779, 0.685, 0.9627], ["Ga", 0.6702, 0.7981, 0.8977], ["O", 0.1913, 0.3396, 0.6354], ["O", 0.4292, 0.2142, 0.849], ["O", 0.3235, 0.7599, 0.8744], ["O", 0.4476, 0.615, 0.7637], ["O", 0.5917, 0.8049, 0.8645], ["O", 0.1449, 0.7256, 0.8226], ["Y", 0.122, 0.9433, 0.7386], ["Ga", 0.7867, 0.3026, 0.7814], ["O", 0.4511, 0.418, 0.7371], ["Ga", 0.1427, 0.1647, 0.651], ["O", 0.0, 0.1466, 0.877], ["O", 0.0045, 0.4938, 0.6365], ["N", 0.7391, 0.6429, 0.7634], ["O", 0.5689, 0.0166, 0.8403], ["O", 0.8312, 0.472, 0.8608], ["O", 0.1211, 0.613, 0.6933], ["O", 0.9832, 0.5067, 0.9634], ["Ga", 0.3955, 0.1608, 0.8859], ["Ga", 0.8459, 0.3378, 0.65], ["O", 0.5347, 0.3441, 0.6812], ["Ga", 0.3615, 0.2484, 0.76], ["O", 0.4523, 0.1482, 0.7656], ["Ga", 0.7539, 0.0423, 0.6619], ["Ga", 0.1045, 0.8681, 0.8247], ["O", 0.1617, 0.5215, 0.9261], ["Ga", 0.0393, 0.0127, 0.8841], ["O", 0.2287, 0.044, 0.8136], ["O", 0.6665, 0.806, 0.8085], ["Ga", 0.1851, 0.0071, 0.943], ["Ga", 0.7675, 0.2233, 0.7196], ["O", 0.5138, 0.517, 0.8473], ["O", 0.5826, 0.9261, 0.6815], ["Ga", 0.9572, 0.4608, 0.8841], ["O", 0.8487, 0.2026, 0.9604], ["Ga", 0.5462, 0.5254, 0.7709], ["N", 0.6892, 0.8275, 0.9605], ["Ga", 0.4764, 0.4778, 0.8874], ["O", 0.4923, 0.4978, 0.6354], ["Ga", 0.539, 0.8438, 0.9484], ["O", 0.3323, 0.1577, 0.961], ["Ga", 0.5394, 0.6845, 0.8339], ["O", 0.6871, 0.8886, 0.7495], ["Y", 0.9127, 0.8163, 0.6685], ["O", 0.7894, 0.6367, 0.6384], ["Ga", 0.2025, 0.7012, 0.7267], ["O", 0.0222, 0.9936, 0.9596], ["O", 0.5292, 0.9968, 0.9614], ["O", 0.4065, 0.5758, 0.9096], ["Y", 0.4647, 0.1053, 0.8099], ["O", 0.6017, 0.9136, 0.9115], ["Ga", 0.3738, 0.3122, 0.7003], ["O", 0.6049, 0.7176, 0.7075], ["Ga", 0.5699, 0.8797, 0.7194], ["O", 0.3843, 0.7275, 0.7214], ["Ga", 0.8327, 0.5673, 0.737], ["Ga", 0.1527, 0.655, 0.6561], ["O", 0.4925, 0.0703, 0.8964], ["O", 0.299, 0.3386, 0.8741], ["O", 0.3544, 0.469, 0.6904], ["Ga", 0.1283, 0.3075, 0.86], ["Ga", 0.0068, 0.6589, 0.9428], ["O", 0.4144, 0.0495, 0.6848], ["Ga", 0.3747, 0.3372, 0.833], ["O", 0.6612, 0.3141, 0.8071], ["O", 0.6328, 0.3103, 0.9592], ["O", 0.879, 0.3235, 0.9113], ["O", 0.8511, 0.1812, 0.6334], ["Ga", 0.4334, 0.5879, 0.7222], ["O", 0.9095, 0.1846, 0.7315], ["Ga", 0.3402, 0.5024, 0.6527], ["Ga", 0.3829, 0.7197, 0.781], ["Ga", 0.2284, 0.6457, 0.8409], ["O", 0.3646, 0.6422, 0.8196], ["O", 0.1571, 0.3544, 0.9618], ["O", 0.8242, 0.6717, 0.7067], ["Ga", 0.754, 0.7712, 0.7314], ["O", 0.2051, 0.6421, 0.7672], ["Y", 0.6704, 0.1638, 0.9294], ["Ga", 0.4882, 0.8383, 0.6496], ["O", 0.0036, 0.003, 0.6352], ["Ga", 0.2501, 0.9714, 0.664], ["O", 0.1791, 0.2685, 0.8242], ["O", 0.8732, 0.8742, 0.9058], ["Ga", 0.5066, 0.9246, 0.8742], ["N", 0.751, 0.2166, 0.6804], ["O", 0.8, 0.6526, 0.8273], ["O", 0.4538, 0.4634, 0.9614], ["Ga", 0.4838, 0.3264, 0.9463], ["O", 0.2932, 0.1366, 0.6396], ["N", 0.3287, 0.6619, 0.6403], ["Ga", 0.4319, 0.0632, 0.7276], ["O", 0.5989, 0.0643, 0.7299], ["O", 0.663, 0.8718, 0.6349], ["O", 0.0148, 0.8039, 0.7898], ["Ga", 0.3153, 0.5101, 0.9453], ["Ga", 0.7901, 0.4799, 0.8226], ["O", 0.2056, 0.0499, 0.9046], ["O", 0.864, 0.9896, 0.6812], ["Ga", 0.0588, 0.6566, 0.7825], ["Ga", 0.5671, 0.1796, 0.6646], ["O", 0.7861, 0.3733, 0.7431], ["Ga", 0.8501, 0.8454, 0.9457], ["O", 0.9301, 0.9525, 0.7341], ["N", 0.1226, 0.4806, 0.8649], ["O", 0.2821, 0.89, 0.7357], ["Ga", 0.8245, 0.7756, 0.7954], ["O", 0.4369, 0.3702, 0.7942], ["O", 0.6591, 0.6255, 0.8977], ["O", 0.921, 0.4853, 0.7965], ["O", 0.4872, 0.3285, 0.9077], ["O", 0.8648, 0.6893, 0.959], ["Ga", 0.6318, 0.467, 0.6514], ["Ga", 0.2599, 0.5915, 0.8936], ["Ga", 0.9858, 0.1042, 0.708], ["Y", 0.8506, 0.6731, 0.8742], ["N", 0.7853, 0.1375, 0.7891], ["O", 0.1089, 0.932, 0.6908], ["O", 0.17, 0.1521, 0.7641], ["Ga", 0.8455, 0.0494, 0.7627], ["Ga", 0.6468, 0.9734, 0.8072], ["O", 0.4997, 0.0054, 0.6353], ["Ga", 0.0008, 0.3645, 0.9431], ["N", 0.6733, 0.3295, 0.6364]]}, "definitions": "The barrier for holes is the channel's valence edge less the insulator's, and that for electrons is the insulator's conduction edge less the channel's. By our own rule, the glass's valence edge passes over one filled level for every 20 anions, which in oxides usually puts it 0.2 to 0.7 eV under the highest, and with nitrogen can put it further. Its conduction edge passes over up to as many empty levels that are spread over fewer than ten atoms.", "run_times": ["r²SCAN and HSE06 on the channel's crystal (4 atoms): 11 s on 16 vCPUs (Intel Xeon).", "melt, quench and vibrations of the glass with PET-MAD, 6 runs (119 atoms): 2,063 to 3,114 s each on 4 vCPUs (AMD EPYC).", "r²SCAN relaxation of the glass in the DFT code, 6 runs (119 atoms): 244 to 648 s each on 16 vCPUs (Intel Xeon).", "levels of the glass in the DFT code, once with HSE06 and twice with dielectric-dependent PBE0, 6 runs (119 atoms): 579 to 1,473 s each on 16 vCPUs (Intel Xeon).", "melt and quench of the insulator on the channel with PET-MAD, 10 runs (303 atoms): 1,064 to 2,178 s each on 16 vCPUs (AMD EPYC).", "r²SCAN relaxation of the stack in the DFT code, 10 runs (393 atoms): 365 to 1,041 s each on 16 vCPUs (Intel Xeon)."]}